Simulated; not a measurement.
{"formula": "Bi2Te2S", "space_group": "R-3m", "property": "point defect", "of": {"defect": "interstitial H"}, "method": {"name": "HSE06 supercell at one k-point, with the atoms held where r²SCAN+rVV10 left them after a search in PBEsol, and corrected for its size", "program": "VASP 6.6.1, with our DFT code for the band gap and the permittivities, and pydefect 0.10.1 for the correction", "known_error": "Hydrogen's levels were 0.09 eV from measured ones on average in eight semiconductors."}, "notes": ["Charges from +1 to −1 were calculated, in a supercell of 50 atoms whose images lie 11.3 Å apart. There, at one mean-value k-point, away from Γ, VASP relaxed 13 defect structures with PBEsol, and then, with r²SCAN+rVV10, the best at each charge that the defect held. A relaxation stops, often at its first step in the second functional, once it is predicted to gain under 4 meV more in the first or 8 meV in the second, and that gain is counted. One that runs out of steps may have up to 50 meV left. The size correction (after Kumagai and Oba) uses a static permittivity of 16 to 84 by axis.", "Only its likeliest places were calculated, so a lower one may have been missed. Only the nearest neighbours are listed, so longer bonds may be left out.", "A shallow level's depth isn't the hybrid's own, since the model takes its mass and permittivity from the study in r²SCAN.", "The remaining notes are on the crystal's structure and ground state.", "The ground state's two gaps alone don't show whether spin–orbit coupling has inverted the bands.", "Without spin–orbit coupling, the gap in r²SCAN+rVV10 of a compound of Pb, Bi or Po can be far wider than the real one, as it is in PbTe and Bi₂Te₃.", "With spin–orbit coupling a gap in r²SCAN+rVV10 is usually too narrow, unless the bands are inverted, so it needn't be nearer the real one than the gap without."], "caution": "Some of these results are doubtful; see the notes after them.", "values": {"host_band_gap_eV": 0.78, "stable_charges": [1, 0], "transition_levels": [{"charges": "+1/0", "above_valence_band_eV": 0.78, "below_conduction_band_eV": 0.0, "kind": "shallow donor"}]}, "structure": {"cell": {"a": 4.256, "c": 30.538}, "sites": [["Bi", "6c", 0, 0, 0.3901], ["Te", "6c", 0, 0, 0.2185], ["S", "3a", 0, 0, 0]], "relaxed_in": "r²SCAN+rVV10", "starting_structure": "a measured one from the Crystallography Open Database"}, "ground_state": {"method": "r²SCAN+rVV10", "program": "our DFT code", "energy_above_hull_meV_per_atom": 0, "magnetic_order": "none"}, "notes_on_the_results": {"notes": ["VASP then ran HSE06 on three of the defect's structures and on the perfect cell, with the atoms held. Those are the states that were stable in r²SCAN or might become so, and the hybrid hasn't tested any other charge. The valence-band top is the perfect cell's highest level, moved by r²SCAN's step from its k-point to the true top, and the gap of 0.8 eV is HSE06's by our DFT code. These values leave out spin–orbit coupling, which narrows the ground state's gap by 0.41 eV.", "As the Fermi level rises through the gap, the defect's charge goes from +1 to 0. (+1/0) is shallow: no deeper state of its electron was found, and a hydrogen-like model with a calculated band mass of 0.14 free-electron masses binds it by under 0.01 eV. No negative state was found to be stable in the gap (though the crossing (+1/−1) lies only 0.25 eV inside the conduction band).", "Counting from the valence-band top, the study from r²SCAN+rVV10's energies, in the same gap, has (+1/0) shallow, under 0.01 eV from the conduction-band bottom by a hydrogen-like model.", "At a charge of +1, it has 1 S at 1.38 Å.", "In HSE06 some of the charge is in a band at a charge of 0, so that state is left out.", "These further numbers aren't settled. A state at a charge of 0 isn't counted, since some of the charge is in a band. If it is counted, then by HSE06's own states, at +1, 0 and −1, (+1/0) lies 0.36 eV inside the conduction band. The energy of so spread an electron depends on the cell. At its one k-point, the perfect crystal's lowest empty level lies 0.51 eV above the conduction-band bottom, and the electron gains up to 0.08 eV by exchange with itself.", "The remaining notes are on the crystal's structure and ground state.", "Learned potentials relaxed some other structures of this formula and put them higher, and DFT didn't calculate them, so one may still be lower."]}, "run_times": {"this_property": ["Our DFT code, r²SCAN single point, 2 runs (5 atoms): 3 s (64 k-points) and 5 s (338 k-points) on 4 vCPUs (AMD EPYC).", "Our DFT code, r²SCAN single point with band energies, 3 runs (5 atoms): from 3 s (169 k-points, bands at 3 k-points) to 6 s (169 k-points, bands at 88 k-points) on 4 vCPUs, summing to 14 s.", "Our DFT code, HSE06 single point with band energies (5 atoms, 100 k-points, bands at 3 k-points): 28 s on 16 vCPUs (AMD EPYC).", "Our DFT code, r²SCAN DFPT Γ-point phonons, permittivity and Born charges with their ground state (5 atoms, 338 k-points, further k-points of its own for the field's response): 2.3 min on 4 vCPUs (Intel Xeon 6975P-C).", "pydefect, finite-size charge corrections, 15 runs: 2 to 3 s each on 4 vCPUs, summing to 34 s.", "Its runs, timed or not, include those on the perfect crystal, and the semilocal search for the defect's structures."]}}